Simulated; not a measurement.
{"formula": "CaAu3Sn2", "space_group": "C2/m", "property": "Bader charges", "method": {"name": "r²SCAN, with Bader's analysis of the density", "program": "our DFT code", "known_error": "In our tests on over 100 crystals, our DFT code's and VASP's mean charges of an element differed by 0.01 e in the median, and by about 0.3 e at most, in perchlorates, where our DFT code's match a calculation with all the electrons."}, "notes": ["Sites are numbered by element in the order of the structure's list, and are given only where an element's atoms differ by 0.05 e or more.", "A Bader charge is not an oxidation state: in a salt it's usually smaller, and in an alloy it also counts how the atoms share the space.", "Our own script averages the atoms' charges, and gives any maximum of the density on a bond between two like atoms of a non-metal or metalloid to those atoms.", "Electrons between the atoms, as in an electride, count as an atom's unless the density has a maximum there.", "The values leave out spin–orbit coupling."], "structure": {"cell": {"a": 17.119, "b": 4.679, "c": 6.871, "beta": 105.42}, "sites": [["Ca", "4i", 0.1208, 0, 0.1637], ["Au", "4i", 0.0674, 0, 0.6842], ["Au", "4i", 0.3083, 0, 0.0699], ["Au", "4i", 0.3627, 0, 0.5032], ["Sn", "4i", 0.2299, 0, 0.675], ["Sn", "4i", 0.4874, 0, 0.2094]], "relaxed_in": "r²SCAN", "starting_structure": "a calculated one from the Alexandria database"}, "values": {"mean_charges_e": {"Ca": 1.45, "Au": -0.73, "Sn": 0.37}, "charges_of_unlike_sites_e": {"Au1": -0.66, "Au2": -0.69, "Au3": -0.83, "Sn1": 0.49, "Sn2": 0.24}, "mean_basin_volumes_Å3": {"Ca": 14.3, "Au": 24.5, "Sn": 22.5}}, "ground_state": {"method": "r²SCAN", "program": "our DFT code", "energy_above_hull_meV_per_atom": 24, "magnetic_order": "none"}, "run_times": {"this_property": ["Our DFT code, r²SCAN single point with Bader charges (12 atoms, 405 k-points): 26 s on 16 vCPUs (AMD EPYC)."]}}